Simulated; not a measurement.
{"formula": "Ag3ZrF8", "space_group": "Pm-3m", "property": "electric field gradients and quadrupole couplings", "method": {"name": "r²SCAN", "program": "dft", "known_error": "In our tests on 74 crystals, none a known magnet or with a U, 83 quadrupole couplings lay typically 10% from the measured ones, but small ones can be far off, and in four salts with nearly degenerate d orbitals Fe's Mössbauer splittings were mostly 1.6 to 3 times too large."}, "notes": ["The gradients are for atoms at rest. Vzz is the tensor's principal value of largest size.", "The gradients are those of the magnetic state, whose order, uneven filling of the orbitals or slight distortion can give a site a gradient or an asymmetry that the structure's symmetry forbids. Where it makes a site's atoms differ, the largest is given.", "The remaining notes are on the crystal's structure and ground state.", "Without a U, r²SCAN can turn an insulating oxide or halide with moments into a metal.", "r²SCAN can give a metal moments that are too large, or that the real one lacks, and can choose the wrong order."], "caution": "Some of these results are doubtful; see the notes after them.", "structure": {"cell": {"a": 5.447}, "sites": [["Ag", "3c", 0, 0.5, 0.5], ["Zr", "1a", 0, 0, 0], ["F", "8g", 0.2268, 0.2268, 0.2268]], "relaxed_in": "r²SCAN", "starting_structure": "a calculated one from the Alexandria database"}, "values": {"sites": {"Ag": {"Vzz_1e21_V_per_m2": -8.39, "asymmetry": 0.0, "Vzz_axis": "along ⟨100⟩"}, "Zr": {"Vzz_1e21_V_per_m2": 0.0}, "F": {"Vzz_1e21_V_per_m2": 3.89, "asymmetry": 0.0}}}, "ground_state": {"method": "r²SCAN", "program": "dft", "energy_above_hull_meV_per_atom": 58, "magnetic_order": "ferromagnetic"}, "notes_on_the_results": {"notes": ["Among the atoms of Ag, Vzz lies along 3 different directions.", "By Löwdin's projections, Ag's d orbitals hold 9.73 electrons, and dxy + dx²−y² − (dxz + dyz)/2 − dz² is −0.22, with z along the axis of Vzz. These counts move charge from anions to cations, so they compare only between sites with like neighbours, and to about 0.03 electron. A positive imbalance makes Vzz more positive, but uneven p orbitals, which aren't counted, often outweigh it.", "At F, a coarser mesh of k-points may change the gradient by up to a quarter, or by 0.04 × 10²¹ V/m² where it is small.", "The remaining notes are on the crystal's structure and ground state.", "The Ag ions lie on a symmetry axis and, by a rough count from the net moment, may have their d level partly filled. Uniform strains that split it led to no clearly lower state, but no run started from a Jahn–Teller distortion that alternates from ion to ion. So r²SCAN could have missed a gap that needs such a distortion, or an order of the orbitals or charges.", "The ground state's Fermi level lies about 0.1 eV below a gap of about 3.2 eV, with 1 hole between them for every 12 atoms."]}, "run_times": {"this_property": ["r²SCAN single point with electric field gradients (12 atoms, 1,372 k-points, spin-polarised): 20 s on 16 vCPUs (AMD EPYC).", "r²SCAN single point with electric field gradients (12 atoms, 9×9×9 k-mesh, spin-polarised): 34 s on 4 vCPUs (AMD EPYC).", "r²SCAN single point (12 atoms, 9×9×9 k-mesh, spin-polarised): 32 s on 4 vCPUs (AMD EPYC).", "Together these used 9.7 vCPU-minutes."]}}